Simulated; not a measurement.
{"formula": "LaAm3N4", "space_group": "Cmmm", "property": "Bader charges", "method": {"name": "r²SCAN, with Bader's analysis of the density", "program": "our DFT code", "known_error": "In our tests on over 100 crystals, our DFT code's and VASP's mean charges of an element differed by 0.01 e in the median, and by about 0.3 e at most, in perchlorates, where our DFT code's match a calculation with all the electrons."}, "notes": ["Sites are numbered by element in the order of the structure's list, and are given only where an element's atoms differ by 0.05 e or more.", "A Bader charge is not an oxidation state: in a salt it's usually smaller, and in an alloy it also counts how the atoms share the space.", "Our own script averages the atoms' charges, and gives any maximum of the density on a bond between two like atoms of a non-metal or metalloid to those atoms.", "Electrons between the atoms, as in an electride, count as an atom's unless the density has a maximum there.", "The values leave out spin–orbit coupling.", "The remaining notes are on the crystal's structure and ground state.", "Nearly all the compounds of Am from which the hull is built are copies of like elements' compounds, so a missing competing phase is likelier than usual.", "A partly filled 5f shell has several states in r²SCAN, and a calculation can end in one that is up to 0.1 eV per atom above the lowest, with another gap and another ranking of the magnetic orders. In our tests, r²SCAN's volumes for metals with moments on americium ran from 4 to 15% too large. In our tests against measurement, r²SCAN bound trivalent americium too weakly, by about 0.8 eV for each Am atom, and tetravalent by 0.4. So it can make americium divalent where it really isn't.", "The ground state's moments on americium are the spins alone, without the orbital moments that spin–orbit coupling brings. In trivalent americium, the usual kind, the orbital moment cancels the spin, so americium may really have no moment.", "DFT can miss strong correlation in the 5f bands of americium, so the real states at the Fermi level may be quite different.", "r²SCAN can give a metal moments that are too large, or that the real one lacks, and can choose the wrong order."], "caution": "The crystal's structure or ground state is in some doubt; see the notes after the results.", "values": {"mean_charges_e": {"La": 1.72, "Am": 1.65, "N": -1.67}, "charges_of_unlike_sites_e": {"Am1": 1.73, "Am2": 1.61}, "mean_basin_volumes_Å3": {"La": 19.1, "Am": 18.3, "N": 14.1}}, "structure": {"cell": {"a": 7.168, "b": 10.149, "c": 3.58}, "sites": [["La", "2a", 0, 0, 0], ["Am", "2b", 0.5, 0, 0], ["Am", "4f", 0.25, 0.25, 0.5], ["N", "4h", 0.2655, 0, 0.5], ["N", "4i", 0, 0.2584, 0]], "relaxed_in": "r²SCAN", "starting_structure": "a guess, made by putting other elements into another crystal's structure, with its cell estimated from like compounds, by learned potentials and a fit to DFT's volumes"}, "ground_state": {"method": "r²SCAN", "program": "our DFT code", "energy_above_hull_meV_per_atom": 25, "magnetic_order": "ferromagnetic"}, "notes_on_the_results": {"notes": ["The remaining notes are on the crystal's structure and ground state.", "Spin–orbit coupling takes the ground state's density of states at the Fermi level from 0.58 to 0.97 per eV per atom. So large a change may come from a sharp peak, and is then unreliable."]}, "run_times": {"this_property": ["Our DFT code, r²SCAN single point with Bader charges (8 atoms, 704 k-points, spin-polarised): 90 s on 16 vCPUs (Intel Xeon)."]}}